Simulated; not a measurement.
{"formula": "Hg3HfO2F6", "space_group": "R-3m", "property": "Bader charges", "method": {"name": "r²SCAN+rVV10, with Bader's analysis of the density", "program": "our DFT code", "known_error": "In our tests on over 100 crystals, our DFT code's and VASP's mean charges of an element differed by 0.01 e in the median, and by about 0.3 e at most, in perchlorates, where our DFT code's match a calculation with all the electrons."}, "notes": ["A Bader charge is not an oxidation state: in a salt it's usually smaller, and in an alloy it also counts how the atoms share the space.", "Our own script averages the atoms' charges, and gives any maximum of the density on a bond between two like atoms of a non-metal or metalloid to those atoms.", "The values leave out spin–orbit coupling.", "The remaining notes are on the crystal's structure and ground state.", "The gap of a halide in r²SCAN+rVV10 is typically 25 to 35% too narrow, by our tests."], "structure": {"cell": {"a": 7.277, "c": 11.59}, "sites": [["Hg", "9d", 0.5, 0, 0.5], ["Hf", "3b", 0, 0, 0.5], ["O", "6c", 0, 0, 0.1777], ["F", "18h", 0.1288, 0.8712, 0.6001]], "relaxed_in": "r²SCAN+rVV10", "starting_structure": "a calculated one, made by putting other elements into a structure from the Materials Project or the Crystallography Open Database and relaxing it with the learned potential PET-OMat"}, "values": {"mean_charges_e": {"Hg": 1.18, "Hf": 2.88, "O": -0.93, "F": -0.76}, "mean_basin_volumes_Å3": {"Hg": 19.3, "Hf": 9.5, "O": 13.9, "F": 13.6}}, "ground_state": {"method": "r²SCAN+rVV10", "program": "our DFT code", "energy_above_hull_meV_per_atom": 16, "magnetic_order": "none"}, "notes_on_the_results": {"notes": ["The remaining notes are on the crystal's structure and ground state.", "The crystal lies 16 meV per atom above another structure of this formula, one built by analogy with a form of Hg₃TiO₂F₆, in space group P-3m1."]}, "run_times": {"this_property": ["Our DFT code, r²SCAN+rVV10 single point with Bader charges (12 atoms, 200 k-points): 12 s on 4 vCPUs (AMD EPYC)."]}}